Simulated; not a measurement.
{"formula": "TiTaPdCu", "space_group": "P4mm", "property": "electric field gradients and quadrupole couplings", "method": {"name": "r²SCAN", "program": "our DFT code", "known_error": "In our tests on 74 crystals, 83 quadrupole couplings of various elements lay typically 10% from the measured ones, and within 25% four times in five, though small ones can be far off."}, "notes": ["The gradients are for atoms at rest. Vzz is the tensor's principal value of largest size. A coupling is the size of eQVzz/h, for the isotope's tabulated quadrupole moment Q (Stone, IAEA, INDC(NDS)-0833, 2021).", "Spin–orbit coupling is left out, which can move the gradients at and beside Ta. In our tests it moved some heavy elements' by next to nothing, and Bi's in Bi₂Se₃ by over half.", "The gradient at Pd is what is left of large parts that cancel. In our repeats of gradients over 0.3 × 10²¹ V/m² that passed our other checks, our DFT code's and VASP's sizes differed by over a quarter at 3 of 36 sites of Pd and 12 of 55 of Pt."], "caution": "Some of these results are doubtful; see the notes after them.", "values": {"sites": {"Ti": {"Vzz_1e21_V_per_m2": 1.63, "asymmetry": 0.0, "isotope": "49Ti", "quadrupole_coupling_size_MHz": 9.76, "highest_NQR_line_MHz": 2.09}, "Ta": {"Vzz_1e21_V_per_m2": 8.67, "asymmetry": 0.0, "isotope": "181Ta", "quadrupole_coupling_size_MHz": 664, "highest_NQR_line_MHz": 142}, "Pd": {"Vzz_1e21_V_per_m2": -6.08, "asymmetry": 0.0, "isotope": "105Pd", "quadrupole_coupling_size_MHz": 97.0, "highest_NQR_line_MHz": 29.1}, "Cu": {"Vzz_1e21_V_per_m2": -1.0, "asymmetry": 0.0, "Vzz_axis": "along c (towards a neighbouring Ti)", "isotope": "63Cu", "quadrupole_coupling_size_MHz": 5.34, "highest_NQR_line_MHz": 2.67}}}, "structure": {"cell": {"a": 3.165, "c": 6.056}, "sites": [["Ti", "1a", 0, 0, 0], ["Ta", "1b", 0.5, 0.5, 0.2917], ["Pd", "1b", 0.5, 0.5, 0.7637], ["Cu", "1a", 0, 0, 0.5271]], "relaxed_in": "r²SCAN", "starting_structure": "a calculated one from the Alexandria database"}, "ground_state": {"method": "r²SCAN", "program": "our DFT code", "energy_above_hull_meV_per_atom": 64, "magnetic_order": "none"}, "notes_on_the_results": {"notes": ["By Löwdin's projections, Cu's d orbitals hold 9.64 electrons, and dxy + dx²−y² − (dxz + dyz)/2 − dz² is +0.01, with z along the axis of Vzz. These counts move charge from anions to cations, so they compare only between sites with like neighbours, and to about 0.03 electron. A positive imbalance makes Vzz more positive, but uneven p orbitals, which aren't counted, often outweigh it.", "At Ti, Ta and Pd, a coarser mesh of k-points may change the gradient by up to a quarter, or by 0.04 × 10²¹ V/m² where it is small."]}, "run_times": {"this_property": ["Our DFT code, r²SCAN single point with electric field gradients (4 atoms, 16,250 k-points): 30 s on 16 vCPUs (AMD EPYC).", "Our DFT code, r²SCAN single point with electric field gradients (4 atoms, 6,498 k-points): 43 s on 4 vCPUs (AMD EPYC).", "Our DFT code, r²SCAN single point (4 atoms, 3,388 k-points): 33 s on 4 vCPUs (AMD EPYC).", "Together these used 13 vCPU-minutes."]}}